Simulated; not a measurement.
{"series": "Core levels after a step on bare monoclinic HfO₂(-111): HfL₄ dissociates at its bond to L", "what_changes": "the ligand L", "about": "These values are gathered from the members' own records, and the series may have further members that aren't given here. A pair of members is compared in the methods that have both. The methods disagree on it if two put it in opposite orders, each by more than any stated margin, and it's otherwise too close to tell if one is within that margin. Signs are counted likewise. A percentage is null where the mean size is within the margin. Agreement between methods doesn't show that they're right.", "quantities": [{"quantity": "Hf 4f7/2 binding energy from the clean face's vacuum level, in eV", "methods_and_checks": ["Plane-wave PAW DFT in VASP 6.6.1, as the difference of total energies with and without a core hole, corrected on a surface for the hole's periodic images. Each functional takes the same structure, which r²SCAN+rVV10 in our DFT code relaxed, mostly from a learned potential's proposal. Each element's binding energies are tied to one measured line, so the functionals' agreement on their size shows little, and it's their changes between members that test them. The runs have a frozen core, and on our test molecules r²SCAN's 2p shifts of Al, Si, P and S were on average 6 to 7% larger than all-electron PySCF's, by up to 0.6 eV, and some metals' were off by as large a share or more. A small shift whose initial- and final-state parts nearly cancel can be off by a larger one. A member with unlike atoms of an element gives the sort that its note names. Unless the quantity names an element, that atom can be of another element from one member to the next, as the one that binds comes first. Outside metals each face has its own zero, its vacuum level, so a change of binding energy between faces includes that of their potentials, and spectra wouldn't show it as it stands. Members can differ in their site and coverage, and their own records have the known errors."], "members": [{"member": "Cl", "note": "4f7/2 of Hf in Cl3Hf, bonded to 3 Cl, and to 2 O of the surface; its own record has a doubt; its sort is unchecked against measurements", "r²SCAN": 22.23, "HSE06": 22.25, "PBEsol": 21.85}, {"member": "NEtMe", "note": "4f7/2 of Hf in C9H24HfN3, bonded to 3 N, and to 3 O of the surface; its sort is unchecked against measurements", "r²SCAN": 21.18, "HSE06": 21.17, "PBEsol": 20.86}, {"member": "NMe₂", "note": "4f7/2 of Hf in C6H18HfN3, bonded to 3 N, and to 3 O of the surface; its own record has a doubt; its sort is unchecked against measurements", "r²SCAN": 21.14, "HSE06": 21.12, "PBEsol": 20.83}], "agreement": {"margin": 0.1, "all methods": {"on_each_member's_sign": {"agree": 3, "disagree": 0}, "on_each_pair's_order": {"agree": 2, "disagree": 0, "too_close_to_tell": 1}}, "HSE06 against r²SCAN": {"on_each_member's_sign": {"agree": 3, "disagree": 0}, "on_each_pair's_order": {"agree": 2, "disagree": 0, "too_close_to_tell": 1}, "mean_difference": -0.00333, "mean_absolute_difference_as_percent_of_the_mean_size": 0.1, "mean_absolute_difference_in_changes_between_members_as_percent_of_their_mean_size": 3.7}, "PBEsol against r²SCAN": {"on_each_member's_sign": {"agree": 3, "disagree": 0}, "on_each_pair's_order": {"agree": 2, "disagree": 0, "too_close_to_tell": 1}, "mean_difference": -0.337, "mean_absolute_difference_as_percent_of_the_mean_size": 1.6, "mean_absolute_difference_in_changes_between_members_as_percent_of_their_mean_size": 6.4}}}, {"quantity": "shift from the substrate's own line, of a surface atom that the species has changed, in eV", "methods_and_checks": ["Plane-wave PAW DFT in VASP 6.6.1, as the difference of total energies with and without a core hole, corrected on a surface for the hole's periodic images. Each functional takes the same structure, which r²SCAN+rVV10 in our DFT code relaxed, mostly from a learned potential's proposal. Each element's binding energies are tied to one measured line, so the functionals' agreement on their size shows little, and it's their changes between members that test them. The runs have a frozen core, and on our test molecules r²SCAN's 2p shifts of Al, Si, P and S were on average 6 to 7% larger than all-electron PySCF's, by up to 0.6 eV, and some metals' were off by as large a share or more. A small shift whose initial- and final-state parts nearly cancel can be off by a larger one. A member with unlike atoms of an element gives the sort that its note names. Unless the quantity names an element, that atom can be of another element from one member to the next, as the one that binds comes first. Outside metals each face has its own zero, its vacuum level, so a change of binding energy between faces includes that of their potentials, and spectra wouldn't show it as it stands. Members can differ in their site and coverage, and their own records have the known errors."], "members": [{"member": "Cl", "note": "4f7/2 of surface Hf bonded to 6 O, and to Cl of the species; its own record has a doubt; its sort is unchecked against measurements", "r²SCAN": 0.09, "HSE06": 0.11, "PBEsol": 0.07}, {"member": "NEtMe", "note": "1s of surface O bonded to 2 Hf, and to Hf of the species; its sort is unchecked against measurements", "r²SCAN": -0.09, "HSE06": -0.09, "PBEsol": -0.09}, {"member": "NMe₂", "note": "1s of surface O bonded to 2 Hf, and to Hf of the species; its own record has a doubt; its sort is unchecked against measurements", "r²SCAN": -0.17, "HSE06": -0.17, "PBEsol": -0.15}], "agreement": {"margin": 0.1, "all methods": {"on_each_member's_sign": {"agree": 1, "disagree": 0, "too_close_to_tell": 2}, "on_each_pair's_order": {"agree": 2, "disagree": 0, "too_close_to_tell": 1}}, "HSE06 against r²SCAN": {"on_each_member's_sign": {"agree": 1, "disagree": 0, "too_close_to_tell": 2}, "on_each_pair's_order": {"agree": 2, "disagree": 0, "too_close_to_tell": 1}, "mean_difference": 0.00667, "mean_absolute_difference_as_percent_of_the_mean_size": 5.7, "mean_absolute_difference_in_changes_between_members_as_percent_of_their_mean_size": 7.7}, "PBEsol against r²SCAN": {"on_each_member's_sign": {"agree": 1, "disagree": 0, "too_close_to_tell": 2}, "on_each_pair's_order": {"agree": 2, "disagree": 0, "too_close_to_tell": 1}, "mean_difference": 0.0, "mean_absolute_difference_as_percent_of_the_mean_size": 11.4, "mean_absolute_difference_in_changes_between_members_as_percent_of_their_mean_size": 15.4}}}, {"quantity": "N 1s binding energy from the clean face's vacuum level, in eV", "methods_and_checks": ["Plane-wave PAW DFT in VASP 6.6.1, as the difference of total energies with and without a core hole, corrected on a surface for the hole's periodic images. Each functional takes the same structure, which r²SCAN+rVV10 in our DFT code relaxed, mostly from a learned potential's proposal. Each element's binding energies are tied to one measured line, so the functionals' agreement on their size shows little, and it's their changes between members that test them. The runs have a frozen core, and on our test molecules r²SCAN's 2p shifts of Al, Si, P and S were on average 6 to 7% larger than all-electron PySCF's, by up to 0.6 eV, and some metals' were off by as large a share or more. A small shift whose initial- and final-state parts nearly cancel can be off by a larger one. A member with unlike atoms of an element gives the sort that its note names. Unless the quantity names an element, that atom can be of another element from one member to the next, as the one that binds comes first. Outside metals each face has its own zero, its vacuum level, so a change of binding energy between faces includes that of their potentials, and spectra wouldn't show it as it stands. Members can differ in their site and coverage, and their own records have the known errors."], "members": [{"member": "NEtMe", "note": "1s of N in C3H8N, bonded to 2 C, and to Hf of the surface; its sort is unchecked against measurements", "r²SCAN": 401.95, "HSE06": 401.94, "PBEsol": 402.17}, {"member": "NMe₂", "note": "1s of N in C2H6N, bonded to 2 C, and to Hf of the surface; its own record has a doubt; its sort is unchecked against measurements", "r²SCAN": 402.07, "HSE06": 402.07, "PBEsol": 402.3}], "agreement": {"margin": 0.1, "all methods": {"on_each_member's_sign": {"agree": 2, "disagree": 0}, "on_each_pair's_order": {"agree": 1, "disagree": 0}}, "HSE06 against r²SCAN": {"on_each_member's_sign": {"agree": 2, "disagree": 0}, "on_each_pair's_order": {"agree": 1, "disagree": 0}, "mean_difference": -0.005, "mean_absolute_difference_as_percent_of_the_mean_size": 0.0, "mean_absolute_difference_in_changes_between_members_as_percent_of_their_mean_size": 8.3}, "PBEsol against r²SCAN": {"on_each_member's_sign": {"agree": 2, "disagree": 0}, "on_each_pair's_order": {"agree": 1, "disagree": 0}, "mean_difference": 0.225, "mean_absolute_difference_as_percent_of_the_mean_size": 0.1, "mean_absolute_difference_in_changes_between_members_as_percent_of_their_mean_size": 8.3}}}, {"quantity": "C 1s binding energy from the clean face's vacuum level, in eV", "methods_and_checks": ["Plane-wave PAW DFT in VASP 6.6.1, as the difference of total energies with and without a core hole, corrected on a surface for the hole's periodic images. Each functional takes the same structure, which r²SCAN+rVV10 in our DFT code relaxed, mostly from a learned potential's proposal. Each element's binding energies are tied to one measured line, so the functionals' agreement on their size shows little, and it's their changes between members that test them. The runs have a frozen core, and on our test molecules r²SCAN's 2p shifts of Al, Si, P and S were on average 6 to 7% larger than all-electron PySCF's, by up to 0.6 eV, and some metals' were off by as large a share or more. A small shift whose initial- and final-state parts nearly cancel can be off by a larger one. A member with unlike atoms of an element gives the sort that its note names. Unless the quantity names an element, that atom can be of another element from one member to the next, as the one that binds comes first. Outside metals each face has its own zero, its vacuum level, so a change of binding energy between faces includes that of their potentials, and spectra wouldn't show it as it stands. Members can differ in their site and coverage, and their own records have the known errors."], "members": [{"member": "NEtMe", "note": "1s of C in C9H24HfN3, bonded to 3 H and N; the mean of 1 at 290.46 and 2 at 290.74 in r²SCAN; its sort is unchecked against measurements", "r²SCAN": 290.64, "HSE06": 290.67, "PBEsol": 290.61}, {"member": "NMe₂", "note": "1s of C in C6H18HfN3, bonded to 3 H and N; its own record has a doubt; its sort is unchecked against measurements", "r²SCAN": 290.99, "HSE06": 291.0, "PBEsol": 290.97}], "agreement": {"margin": 0.1, "all methods": {"on_each_member's_sign": {"agree": 2, "disagree": 0}, "on_each_pair's_order": {"agree": 1, "disagree": 0}}, "HSE06 against r²SCAN": {"on_each_member's_sign": {"agree": 2, "disagree": 0}, "on_each_pair's_order": {"agree": 1, "disagree": 0}, "mean_difference": 0.02, "mean_absolute_difference_as_percent_of_the_mean_size": 0.0, "mean_absolute_difference_in_changes_between_members_as_percent_of_their_mean_size": 5.7}, "PBEsol against r²SCAN": {"on_each_member's_sign": {"agree": 2, "disagree": 0}, "on_each_pair's_order": {"agree": 1, "disagree": 0}, "mean_difference": -0.025, "mean_absolute_difference_as_percent_of_the_mean_size": 0.0, "mean_absolute_difference_in_changes_between_members_as_percent_of_their_mean_size": 2.9}}}]}